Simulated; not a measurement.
{"formula": "SmH2I", "space_group": "R-3m", "property": "relaxed structure and formation energy", "method": {"name": "r²SCAN+rVV10", "program": "our DFT code", "known_error": "On layered crystals in our tests, it missed measured formation enthalpies by 0.08 eV per atom and volumes by 1.9% on average. Its competing phases and elements may have used any of our builds. Put on one zero, their energies agreed within 0.13 meV per atom in nine of ten, but about one magnetic run in fifty ended in another state."}, "notes": ["A learned potential took the relaxation's first steps, and DFT finished it. No distortion of lower symmetry was looked for, except any that an order of spins or orbitals brings, so the crystal may be unstable against one.", "The values with spin–orbit coupling rest on a further run, with no atom moved. All the others leave it out. In our tests on six compounds, our DFT code and VASP differed by 0.01 eV per atom on average in the coupling's effect on the formation energy.", "The hull is built from a list of measured and predicted phases of these elements, in the same method. Most of those were relaxed by a learned potential and then loosely by DFT, which in a few left the potential's cell as it was.", "The formation energy leaves out zero-point energy, which matters with so much hydrogen.", "A label such as H1 counts that element's sites, in the structure's order.", "The formation energy is relative to rhombohedral Sm, H₂ molecules and solid I₂.", "Our list of phases has no other structure of this formula, so none was compared.", "Sm is calculated as trivalent, with its 4f electrons held in the core, so their moment and levels are left out. Its PAW file is pslibrary's, regenerated with an added f projector that was set by agreement with VASP.", "Holding 4f in the core leaves false steps in formation energy from one lanthanide to the next. The energy above the hull mostly cancels these steps. A frozen 4f shell overstates the lanthanides' contraction. In our r²SCAN tests against measured cells, insulators' volumes were typically 2% too large with Pr or Nd and 1 to 2% too small with Dy to Tm, against 0.5% too large with Y, La or Lu. Sm's empty 4f level may really lie below the conduction band, and narrow the gap.", "The gap in r²SCAN+rVV10 is typically 20 to 30% too narrow, by our tests.", "Its values with spin–orbit coupling are our DFT code's without it, plus the changes that VASP finds in r²SCAN, since our DFT code can't add it with our PAW files that hold 4f electrons in the core."], "values": {"formation_energy_eV_per_atom": -1.082, "energy_above_hull_meV_per_atom": 0, "band_gap_eV": 1.92, "gap_is_direct": false, "least_direct_gap_eV": 2.22, "density_g_per_cm3": 6.21, "volume_Å3_per_atom": 18.66, "magnetic_order_without_4f_moments": "none", "formation_energy_with_spin_orbit_eV_per_atom": -1.071, "band_gap_with_spin_orbit_eV": 1.91, "least_direct_gap_with_spin_orbit_eV": 2.16, "dimensions_of_bonding": 2, "is_polar": false, "nearest_neighbours_Å": {"Sm–H": 2.28, "Sm–I": 3.15}, "neighbours": {"Sm": "7 H (3 at 2.28, 1 at 2.29 and 3 at 2.47 Å) and 3 I at 3.15 Å", "H1": "4 Sm (1 at 2.29 and 3 at 2.47 Å)", "H2": "3 Sm at 2.28 Å", "I": "3 Sm at 3.15 Å"}, "shortest_distances_of_other_pairs_Å": {"Sm–Sm": 3.93}, "lowest_mixture_of_other_formulas": [{"formula": "SmH3", "space_group": "P-3c1", "share_of_atoms": 0.5, "formation_energy_eV_per_atom": -0.715, "structure_is_from": "the Materials Project"}, {"formula": "SmHI2", "space_group": "P6_3/mmc", "share_of_atoms": 0.5, "formation_energy_eV_per_atom": -1.436, "structure_is_from": "OQMD"}], "energy_above_that_mixture_meV_per_atom": -6}, "structure": {"cell": {"a": 3.932, "c": 33.446}, "sites": [["Sm", "6c", 0, 0, 0.118], ["H", "6c", 0, 0, 0.1865], ["H", "6c", 0, 0, 0.4562], ["I", "6c", 0, 0, 0.2808]], "relaxed_in": "r²SCAN+rVV10", "before_relaxation": {"source": "a guess, made by putting other elements into another crystal's structure, and relaxing or resizing it with learned potentials", "space_group": "R-3m", "cell": {"a": 3.961, "c": 33.94}, "sites": [["Sm", "6c", 0, 0, 0.119], ["H", "6c", 0, 0, 0.1866], ["H", "6c", 0, 0, 0.4568], ["I", "6c", 0, 0, 0.2793]]}}, "notes_on_the_results": {"notes": ["Through its 7 H and 3 I, Sm shares faces with 6 Sm, and edges with 3 Sm.", "The strongest bonds, judged by their lengths, form layers, and the shortest contact between those is I–I at 4.19 Å.", "The relaxed crystal is itself among the listed phases, one built by analogy with a form of TbH₂Br.", "No moments survive from a start with parallel spins.", "The band gap is indirect, from Γ to a point near k = (0.31, 0.33, 1.27). The least direct gap lies at Γ. Here k is in the reciprocal axes of the conventional cell.", "In VASP's r²SCAN, the gap with spin–orbit coupling is 1.95 eV, against 1.97 eV without it."]}, "run_times": {"relaxation_and_ground_state": ["The learned potential PET-OMat, first guess at the structure, which DFT may not use (8 atoms): 10 s on 4 vCPUs (Intel Xeon).", "Our DFT code, r²SCAN+rVV10 single point (8 atoms, 100 k-points, spin-polarised): 10 s on 4 vCPUs (Intel Xeon).", "Our DFT code, r²SCAN+rVV10 relaxation (8 atoms, 100 k-points, 7 steps): 17 s on 4 vCPUs (Intel Xeon).", "Our DFT code, r²SCAN+rVV10 relaxation (8 atoms, 338 k-points, 2 steps): 3 s on 16 vCPUs (AMD EPYC).", "Our DFT code, r²SCAN+rVV10 single point with band energies, 3 runs (8 atoms, 100 k-points): from 10 s (bands at 23 k-points) to 13 s (bands at 60 k-points) on 4 vCPUs (Intel Xeon), summing to 35 s."]}}